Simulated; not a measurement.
{"formula": "Zr2IrPdCu2Al2", "space_group": "P-4m2", "property": "plasma frequency and Fermi velocity", "method": {"name": "r²SCAN", "program": "The DFT code and BoltzTraP2 26.3.1", "known_error": "In our tests on 28 metals, its plasma frequencies missed the measured ones by 13% in the median and were mostly too high, most of all in the magnets Fe and FeSn, at 1.7 and 2.6 times the measured."}, "notes": ["BoltzTraP2 interpolated the bands from 168 irreducible k-points. The sums over the Fermi surface are at 300 K, without spin–orbit coupling. The plasma frequency is Drude's, unscreened. All electrons are taken to have one mean free path λ, which isn't calculated. Correlations that make electrons heavier are left out."], "values": {"plasma_frequency_eV": 3.55, "rms_fermi_velocity_1e5_m_per_s": 3.92, "resistivity_times_mean_free_path_1e-16_ohm_m2": 15.6, "lowest_plasma_frequency_eV": 3.52, "highest_plasma_frequency_eV": 3.61, "resistivity_times_mean_free_path_along_best_axis_1e-16_ohm_m2": 15.4, "resistivity_times_mean_free_path_along_worst_axis_1e-16_ohm_m2": 15.8}, "structure": {"cell": {"a": 4.459, "c": 6.31}, "sites": [["Zr", "2g", 0, 0.5, 0.2479], ["Ir", "1a", 0, 0, 0], ["Pd", "1c", 0.5, 0.5, 0.5], ["Cu", "1b", 0.5, 0.5, 0], ["Cu", "1d", 0, 0, 0.5], ["Al", "2g", 0, 0.5, 0.7543]], "relaxed_in": "r²SCAN", "starting_structure": "a calculated one from the Open Quantum Materials Database"}, "ground_state": {"method": "r²SCAN", "program": "dft", "energy_above_hull_meV_per_atom": 76, "magnetic_order": "none"}, "notes_on_the_results": {"notes": ["The plasma frequency is 3.52 eV in the ab plane and 3.61 along c, with a root mean square of 3.55. On their own k-mesh, these sums have 0.49 states per eV and atom at the Fermi level.", "The resistivity times λ is 15.8 × 10⁻¹⁶ Ω m² in the ab plane and 15.4 along c, with a harmonic mean of 15.6."]}, "run_times": {"this_property": ["r²SCAN single point with band energies, 2 runs (8 atoms, 392 k-points): 15 s (bands at 72 k-points) and 22 s (bands at 168 k-points) on 4 vCPUs (AMD EPYC).", "r²SCAN single point with band energies (8 atoms, 392 k-points, bands at 320 k-points): 17 s on 16 vCPUs (AMD EPYC).", "BoltzTraP2, band interpolation and Boltzmann transport, 2 runs (8 atoms, 6 bands): 4 s (72 irreducible k-points) and 4 s (168 irreducible k-points) on 4 vCPUs (AMD EPYC).", "Together these used 7.5 vCPU-minutes."]}}